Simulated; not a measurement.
{"property": "migration barrier, by several methods", "host": "GaN", "host_structure": "wurtzite", "defect": "interstitial In", "charge": 3, "unpaired_electrons": 0, "definition": "The highest point of the lowest path that was found on which the guest can travel without end in at least one direction, counted from the defect's lowest form (a form is a relaxed local minimum), at a fixed charge and spin. As for diffusion in equilibrium, the path needn't pass through that form, though a guest that starts there has to get out of it first. The guest may take a host atom's site while that atom stays beside it (within 3.3 Å for the lowest form, unless the path has a lower one, and about 4.7 Å on the way, or 0.3 Å more in the larger cell). It leaves out the energy to form the defect, and any trapping at others. That path is r²SCAN's, for travel within the (0 0 1) plane. A rough first look in r²SCAN tried the charges +3 and +1. This one was taken as the lowest of those over part of the gap. It needn't be the stable one at a given Fermi level.", "in_every_method": "The structures are r²SCAN's, in fixed supercells on the host's r²SCAN lattice, and the other methods' values are at those. A method shares the doubts of those that it builds on. There is no zero-point, thermal or spin–orbit term, and the two functionals have no added dispersion term. The values are for supercells with no spin polarisation, and a state with opposite moments on two parts of the defect can be lower. A charged cell has a uniform background, and no correction, which would nearly cancel in a barrier.", "check_against_measurements": "Only the two functionals were set against measurements of anything like this defect. The search can miss a lower form or path, which no later method would mend, and a measured barrier can include trapping or be along a harder direction.", "methods": [{"method": "r²SCAN", "program": "dft", "how": "Plane-wave PAW DFT, on the host's r²SCAN lattice, with the supercell fixed and all atoms free. Forms were relaxed from many starts and joined by climbing-image elastic bands, in r²SCAN at 420 eV, in 96 sites with one mean-value k-point. The search then went on from its low forms and hops in 300 sites with one mean-value k-point. In all it took 176 relaxations and 128 bands in r²SCAN. r²SCAN's barrier is from single points on the deciding structures, at 520 eV with 2×2×2 k-points. Those runs were made earlier, and aren't among the times below.", "known_error": "It missed 10 loosely measured barriers of interstitials, most in nitrides, by 0.43 eV on average (at worst 1.15 too low).", "doubts": ["Some of these results are doubtful; see the notes after them."], "barrier_eV": 1.01, "notes_on_the_results": {"doubts": ["In r²SCAN a form with the displaced host atom further from the guest, or the host further rearranged, lies up to 0.3 eV below the lowest compact form. It isn't the zero here, so the barrier may be too low by that much, or the defect may break up before it travels."]}}, {"method": "HSE06", "program": "dft", "how": "r²SCAN's value, plus the change from r²SCAN to HSE06 in self-consistent single points, in 96 sites at 520 eV with one mean-value k-point.", "known_error": "With its own structures it did about as well as r²SCAN on those.", "barrier_eV": 1.07}, {"method": "RPA+ on r²SCAN's orbitals", "program": "dft", "how": "r²SCAN's value, plus the change from r²SCAN to exact exchange with random-phase correlation and a local short-range correction, evaluated once on r²SCAN's orbitals. That is for the whole cell of 96 sites at 500 eV, without the cores' correlation, at the one k-point (½, ½, 0).", "known_error": "It wasn't checked on this sort of defect, and was no nearer than r²SCAN to other guests' measured barriers. Another k-point moved its change by up to 0.24 eV in a test with a small gap, and by 0.03 or less in four others.", "barrier_eV": 1.11, "each_run_with_its_scf": ["32.0 minutes on 32 vCPUs, with 27 GiB", "28.6 minutes on 32 vCPUs, with 27 GiB"]}, {"method": "RPA+ on HSE06's orbitals", "program": "dft", "how": "HSE06's value, plus the change from HSE06 to exact exchange with random-phase correlation and a local short-range correction, evaluated once on HSE06's orbitals. That is for the whole cell of 96 sites at 500 eV, without the cores' correlation, at the one k-point (½, ½, 0).", "known_error": "It wasn't checked on this sort of defect, and was no nearer than r²SCAN to other guests' measured barriers. Other k-points moved its change by up to 0.05 eV in five hops in Si and Ge.", "barrier_eV": 1.11, "each_run_with_its_scf": ["39.8 minutes on 32 vCPUs, with 35 GiB", "39.4 minutes on 32 vCPUs, with 35 GiB"]}, {"method": "CCSD(T) embedded in RPA+", "program": "dft", "how": "The value in RPA+ on HSE06's orbitals, plus the change when coupled cluster with singles, doubles and perturbative triples replaces it for 68 electrons on and around 1 In, 1 Ga and 6 N, in the same cell and at the same k-point. It keeps about 8 to 11 virtual natural orbitals for each occupied one, with an MP2 correction for more. The rest of the crystal stays in RPA+.", "known_error": "It wasn't checked on this sort of defect, and was no nearer than r²SCAN to other guests' measured barriers. A larger region or more virtual orbitals moved it by up to 0.03 eV in five simple closed-shell hops.", "barrier_eV": 1.14, "each_run_with_its_scf_and_rpa": ["100.3 minutes on 32 vCPUs, with 42 GiB", "98.3 minutes on 32 vCPUs, with 42 GiB"]}], "warnings_in_those_runs": {"correlation_precision": "With these settings, the correlated method runs partly below double precision."}, "structures": {"about": "r²SCAN's places in the smaller cell, in Å, of the atoms near the change, at the minimum and then at the saddle, where like atoms are paired by nearness. The saddle needn't lie beside the minimum, so the arrows needn't show a single hop, and an atom's periodic image may be nearer to the guest than the place that is shown. A star marks CCSD(T)'s region.", "unit_cell_ang": [[3.183, 0.0, 0.0], [-1.591, 2.757, 0.0], [0.0, 0.0, 5.183]], "supercell_ang": [[0.0, 0.0, -10.367], [9.549, -5.513, 0.0], [-9.549, -5.513, 0.0]], "atoms": ["In* 0.00 0.00 0.00 → 0.59 0.37 0.40", "Ga* -1.78 1.03 -1.68 → -1.02 0.52 -1.52", "N* -1.88 -0.76 -0.91 → -1.99 -0.90 -0.96", "N* -0.28 2.01 -0.91 → -0.19 2.06 -0.89", "N* -3.31 1.91 -0.85 → -3.30 1.90 -0.83", "N* -0.23 0.13 -3.36 → -0.27 0.15 -3.29", "N* -0.19 0.11 2.04 → -0.19 0.13 2.22", "N* 1.60 -0.92 -0.90 → 1.60 -0.87 -0.88", "Ga -1.81 -1.00 -2.99 → -2.04 -1.04 -3.03", "Ga -3.55 2.05 -2.97 → -3.41 1.96 -2.80", "Ga -0.04 2.07 -2.98 → -0.12 2.19 -3.07", "N -3.36 0.14 -3.39 → -3.45 0.13 -3.46", "N -1.80 2.84 -3.39 → -1.82 2.91 -3.42", "Ga -3.53 0.02 -0.05 → -3.48 0.08 -0.14", "Ga -1.79 3.05 -0.05 → -1.81 2.96 -0.12", "Ga 3.07 0.09 -0.18 → 3.20 0.07 -0.23", "N 2.99 0.10 1.76 → 2.93 0.10 1.75", "Ga 1.45 -0.84 2.50 → 1.47 -0.91 2.64", "Ga 1.42 2.90 -0.19 → 1.50 2.99 -0.20", "Ga -0.19 1.98 2.49 → -0.23 2.05 2.59", "N 1.38 2.86 1.75 → 1.37 2.83 1.75", "Ga 1.46 -2.70 -0.18 → 1.44 -2.67 -0.17", "Ga 1.43 -0.83 -2.81 → 1.44 -0.82 -2.81", "N 2.97 1.93 -0.83 → 3.00 1.93 -0.82", "Ga -1.81 -0.83 2.49 → -1.84 -0.83 2.47", "Ga -1.80 -2.68 -0.19 → -1.77 -2.67 -0.18"]}, "run_times": ["r²SCAN single point, in the DFT code, 2 runs (97 atoms): 13 s each on 16 vCPUs (AMD EPYC).", "HSE06 single point, in the DFT code, 2 runs (97 atoms): 52 to 57 s each on 16 vCPUs (AMD EPYC).", "RPA+ single point on r²SCAN's orbitals, in the DFT code, 2 runs (97 atoms): 1,719 to 1,923 s each on 32 vCPUs (AMD EPYC).", "RPA+ single point on HSE06's orbitals, in the DFT code, 2 runs (97 atoms): 2,365 to 2,388 s each on 32 vCPUs (AMD EPYC).", "CCSD(T) within RPA+ single point on HSE06's orbitals, in the DFT code, 2 runs (97 atoms): 5,898 to 6,017 s each on 32 vCPUs (AMD EPYC)."]}